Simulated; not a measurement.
{"formula": "Hg3MnS4", "space_group": "Pmn2_1", "property": "relaxed structure and formation energy", "method": {"name": "r²SCAN+rVV10", "program": "dft"}, "notes": ["A learned potential took the relaxation's first steps, and DFT finished it. No distortion of lower symmetry was looked for, except any that an order of spins or orbitals brings, so the crystal may be unstable against one.", "The values with spin–orbit coupling rest on a further run, with no atom moved and the spins started along c. All the others leave it out.", "The hull is built from a list of measured and predicted phases of these elements, in the same method. Most of those were relaxed by a learned potential and then loosely by DFT, which in a few left the potential's cell as it was.", "In our tests the cohesive energies of 22 transition metals missed by 0.4 eV per atom on average, and a compound carries its elements' errors in proportion.", "A label such as Hg1 counts that element's sites, in the structure's order.", "Its gap is called direct or indirect in the zone of the magnetic cell, which is twice as large as the crystal's primitive cell and folds its bands.", "Without a U, the gap in r²SCAN+rVV10 of a compound with moments on an open d shell can be several times too narrow.", "r²SCAN+rVV10 can choose the wrong magnetic order, or give one to a crystal that really has none."], "caution": "Some of these results are doubtful; see the notes after them.", "structure": {"cell": {"a": 8.197, "b": 7.099, "c": 6.724}, "sites": [["Hg", "2a", 0, 0.1637, 0], ["Hg", "4b", 0.2492, 0.3322, 0.4988], ["Mn", "2a", 0, 0.8313, 0.5007], ["S", "2a", 0, 0.1492, 0.6202], ["S", "2a", 0, 0.83, 0.1452], ["S", "4b", 0.2397, 0.6729, 0.6191]], "relaxed_in": "r²SCAN+rVV10", "before_relaxation": {"source": "a calculated one from the Alexandria database", "space_group": "Pmn2_1", "cell": {"a": 8.31, "b": 7.196, "c": 6.807}, "sites": [["Hg", "2a", 0, 0.1627, 0], ["Hg", "4b", 0.2492, 0.3313, 0.4984], ["Mn", "2a", 0, 0.8307, 0.5008], ["S", "2a", 0, 0.1449, 0.6181], ["S", "2a", 0, 0.8295, 0.1489], ["S", "4b", 0.2372, 0.6742, 0.6168]]}}, "values": {"formation_energy_eV_per_atom": -0.417, "energy_above_hull_meV_per_atom": 40, "cohesive_energy_eV_per_atom": 2.67, "band_gap_eV": 0.36, "gap_is_direct": true, "least_direct_gap_eV": 0.36, "density_g_per_cm3": 6.66, "volume_Å3_per_atom": 24.46, "magnetic_order": "antiferromagnetic", "kind_of_order_is_decided_in_this_method": true, "net_moment_μB_per_formula_unit": 0.0, "formation_energy_with_spin_orbit_eV_per_atom": -0.425, "band_gap_with_spin_orbit_eV": 0.34, "dimensions_of_bonding": 3, "is_polar": true, "nearest_neighbours_Å": {"Mn–S": 2.39, "Hg–S": 2.55}, "neighbours": {"Hg1": "4 S at 2.56 Å [HgS₄ tetrahedron]", "Hg2": "4 S (3 at 2.55 and 1 at 2.56 Å) [HgS₄ tetrahedron]", "Mn": "4 S (1 at 2.39 and 3 at 2.40 Å) [MnS₄ tetrahedron]", "S1": "1 Mn at 2.40 Å and 3 Hg (2 at 2.55 and 1 at 2.56 Å)", "S2": "1 Mn at 2.39 Å and 3 Hg (2 at 2.55 and 1 at 2.56 Å)", "S3": "1 Mn at 2.40 Å and 3 Hg (1 at 2.55 and 2 at 2.56 Å)"}, "lowest_mixture_of_other_formulas": [{"formula": "HgS", "space_group": "P3_221", "share_of_atoms": 0.75, "formation_energy_eV_per_atom": -0.242, "structure_is_from": "the Materials Project"}, {"formula": "MnS", "space_group": "F-43m", "share_of_atoms": 0.25, "formation_energy_eV_per_atom": -1.103, "structure_is_from": "the Materials Project"}], "energy_above_that_mixture_meV_per_atom": 40}, "notes_on_the_results": {"notes": ["Through its 4 S, each Hg shares corners with 8 Hg (Hg–S–Hg 106 to 108°) and 4 Mn. Through its 4 S, Mn shares corners with 12 Hg.", "The formation energy is relative to solid Hg, antiferromagnetic δ-Mn (lower in r²SCAN+rVV10 than its usual form) and orthorhombic S₈.", "The MnS in the mixture lies 13 meV per atom below its usual form, which is in space group Fm-3m (COD 9008675).", "Another structure of this formula, one from the Materials Project in space group R3m, lies 7 meV per atom above the crystal.", "Spin–orbit coupling changes the gap by at most a third, and on average narrows the direct gaps by under a third of the least one, so the bands are taken not to be inverted by it. Its band edges weren't searched for again with spin–orbit coupling, so its gap with that may be too wide."], "on_the_method": {"known_error": "On compounds with a large volume per atom in our tests, it missed measured formation enthalpies by 0.06 eV per atom and volumes by 1.7% on average. Its competing phases and elements may have used any of our builds. Put on one zero, their energies agreed within 0.13 meV per atom in nine of ten, but about one magnetic run in fifty ended in another state."}}, "run_times": {"relaxation_and_ground_state": ["The learned potential PET-OMat, first guess at the structure, which DFT may not use (16 atoms): 11 s on 4 vCPUs (AMD EPYC).", "r²SCAN+rVV10 single point (16 atoms, 36 k-points, spin-polarised): 66 s on 4 vCPUs (Intel Xeon).", "r²SCAN+rVV10 single point, 14 runs (spin-polarised): from 15 s (32 atoms, 54 k-points, light settings) to 2.3 min (32 atoms, 128 k-points) on 16 vCPUs, summing to 12 min.", "r²SCAN+rVV10 relaxation (16 atoms, 96 k-points, spin-polarised, 5 steps): 36 s on 16 vCPUs (AMD EPYC).", "r²SCAN+rVV10 single point with band energies, 3 runs (32 atoms, spin-polarised): from 61 s (16 k-points, bands at 13 k-points) to 4.5 min (128 k-points, bands at 85 k-points) on 16 vCPUs (Intel Xeon), summing to 9.7 min.", "r²SCAN+rVV10+SOC single point with band energies (32 atoms, 16 k-points, bands at 13 k-points): 3.3 min on 16 vCPUs (Intel Xeon).", "Together these used 7.0 vCPU-hours."]}}